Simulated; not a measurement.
{"formula": "BaAuSF", "space_group": "Cmme", "property": "point defect", "of": {"defect": "S vacancy"}, "method": {"name": "DD-RSH-CAM supercell at one k-point, with the atoms held where r²SCAN left them after a search in PBEsol, and corrected for its size", "program": "VASP 6.6.1, with our DFT code for the band gap and the permittivities, and pydefect 0.10.1 for the correction", "known_error": "Seven anion vacancies' levels were 0.2 eV from measured ones on average."}, "notes": ["Charges from +2 to −2 were calculated, in a supercell of 48 atoms whose images lie 9.9 Å apart. There, at one mean-value k-point, away from Γ, VASP relaxed eleven defect structures with PBEsol, and then, with r²SCAN, the best at each charge that the defect held. A relaxation stops, often at its first step in the second functional, once it is predicted to gain under 4 meV more in the first or 8 meV in the second, and that gain is counted. One that runs out of steps may have up to 50 meV left. The size correction (after Kumagai and Oba) uses a static permittivity of 10.0 to 11.9 by axis.", "The remaining notes are on the crystal's structure and ground state.", "In our tests on compounds of Rh, Ir, Pd, Pt or Au with oxygen or a halogen, the gap in r²SCAN was typically 30 to 50% narrower than HSE06's, which may itself be too wide.", "With spin–orbit coupling a gap in r²SCAN is usually too narrow, so it needn't be nearer the real one than the gap without."], "values": {"host_band_gap_eV": 3.14, "stable_charges": [1, 0, -2], "transition_levels": [{"charges": "+1/0", "above_valence_band_eV": 0.5, "below_conduction_band_eV": 2.64}, {"charges": "0/-2", "above_valence_band_eV": 2.48, "below_conduction_band_eV": 0.67}]}, "structure": {"cell": {"a": 6.247, "b": 6.217, "c": 9.185}, "sites": [["Ba", "4g", 0, 0.25, 0.3389], ["Au", "4e", 0.25, 0.25, 0], ["S", "4g", 0, 0.25, 0.8078], ["F", "4b", 0.25, 0, 0.5]], "relaxed_in": "r²SCAN", "starting_structure": "a guess, made by putting other elements into another crystal's structure, and relaxing or resizing it with learned potentials"}, "ground_state": {"method": "r²SCAN", "program": "our DFT code", "energy_above_hull_meV_per_atom": 0, "magnetic_order": "none"}, "notes_on_the_results": {"notes": ["VASP then ran DD-RSH-CAM on five of the defect's structures and on the perfect cell, with the atoms held. Those are the states that were stable in r²SCAN or might become so, and the hybrid hasn't tested any other charge. The valence-band top is the perfect cell's highest level, moved by r²SCAN's step from its k-point to the true top, and the gap of 3.1 eV is DD-RSH-CAM's by our DFT code. These values leave out spin–orbit coupling, which narrows the ground state's gap by 0.19 eV. DD-RSH-CAM's share of exact exchange falls from 100% at short range to 20% at long range, which is the inverse of the crystal's electronic permittivity, and is half way between at 0.4 Å. Where a band edge is made of d levels whose shell isn't full, DD-RSH-CAM's gap can be far too wide: by 1 to 3 eV in the monoxides from MnO to NiO (Liu et al., 2020, J. Phys.: Condens. Matter 32, 015502). In our tests it is 0.7 eV too wide in TiO₂, whose shell is empty, and in LiCoO₂, whose cobalt has no moment, it is 6.5 eV where HSE06 gives 4.2.", "As the Fermi level rises through the gap, the defect's charge goes from +1 to 0, then −2. (+1/0) lies 0.50 eV above the valence-band top and 2.64 eV below the conduction-band bottom. (0/−2) lies 2.48 eV above the valence-band top and 0.67 eV below the conduction-band bottom. It takes more than one electron at once (negative U), and there the charge −1 lies 0.12 eV higher.", "Counting from the valence-band top, the study from r²SCAN's energies, in HSE06's gap of 2.4 eV, has (0/−2) at 1.80 eV. That puts (0/−2) 0.56 eV below HSE06's conduction-band bottom.", "At a charge of +1, with one unpaired electron and 38% of the atoms' spin on two Au, its 2 nearest Au (at first 2.36 Å away) move about 0.1 Å inwards. At a charge of 0, its 2 nearest Au (at first 2.36 Å away) move about 0.25 Å inwards. At a charge of −2, its 2 nearest Au (at first 2.36 Å away) move about 0.6 Å inwards."]}, "run_times": {"this_property": ["Our DFT code, r²SCAN DFPT permittivity and Born charges with their ground state (8 atoms, 72 k-points, further k-points of its own for the field's response): 32 s on 16 vCPUs (AMD EPYC).", "Our DFT code, RPA@r²SCAN dielectric matrix at one q-point with its ground state (8 atoms, 4 k-points, 744 empty bands, 150 eV screening cutoff): 20 s on 16 vCPUs (Intel Xeon).", "Our DFT code, DD-RSH-CAM single point (8 atoms, 75 k-points): 46 s on 16 vCPUs (Intel Xeon).", "Our DFT code, DD-RSH-CAM's screened stand-in single point with band energies (8 atoms, 75 k-points, bands at 2 k-points): 49 s on 16 vCPUs (Intel Xeon).", "Our DFT code, HSE06 single point with band energies (8 atoms, 75 k-points, bands at 2 k-points): 29 s on 16 vCPUs (AMD EPYC).", "Our DFT code, r²SCAN single point with band energies (8 atoms, 128 k-points, bands at 4 k-points): 15 s on 4 vCPUs (Intel Xeon).", "Our DFT code, r²SCAN DFPT Γ-point phonons, permittivity and Born charges with their ground state (8 atoms, 72 k-points, further k-points of its own for the field's response): 55 s on 16 vCPUs (AMD EPYC).", "pydefect, finite-size charge corrections, 17 runs: 2 to 4 s each on 4 vCPUs, summing to 37 s.", "Its runs, timed or not, include those on the perfect crystal, and the semilocal search for the defect's structures."]}}